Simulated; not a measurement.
{"formula": "Na2LaNdSe4", "space_group": "P2/m", "property": "Bader charges", "method": {"name": "r²SCAN+rVV10, with Bader's analysis of the density", "program": "our DFT code", "known_error": "In our tests on ten compounds of lanthanides with 4f in the core, our DFT code's charge on the lanthanide was 0.03 to 0.08 e higher than VASP's, and no other element's differed by more."}, "notes": ["A Bader charge is not an oxidation state: in a salt it's usually smaller, and in an alloy it also counts how the atoms share the space.", "Our own script averages the atoms' charges, and gives any maximum of the density on a bond between two like atoms of a non-metal or metalloid to those atoms.", "The remaining notes are on the crystal's structure and ground state.", "Nd is calculated as trivalent, with its 4f electrons held in the core, so their moment and levels are left out. Its PAW file is pslibrary's, regenerated with an added f projector that was set by agreement with VASP.", "The gap in r²SCAN+rVV10 is usually too narrow, but the 4f levels that are left out, above all Pr's and Tb's, can really lie inside a wide gap, and make the real one narrower still."], "structure": {"cell": {"a": 7.295, "b": 4.298, "c": 7.447, "beta": 109.89}, "sites": [["Na", "1a", 0, 0, 0], ["Na", "1f", 0, 0.5, 0.5], ["La", "1e", 0.5, 0.5, 0], ["Nd", "1g", 0.5, 0, 0.5], ["Se", "2m", 0.258, 0, 0.7488], ["Se", "2n", 0.2593, 0.5, 0.2567]], "relaxed_in": "r²SCAN+rVV10", "starting_structure": "a calculated one from the Alexandria database"}, "values": {"mean_charges_e": {"Na": 0.86, "La": 1.84, "Nd": 1.88, "Se": -1.36}, "mean_basin_volumes_Å3": {"Na": 9.8, "La": 21.8, "Nd": 20.0, "Se": 39.6}}, "ground_state": {"method": "r²SCAN+rVV10", "program": "our DFT code", "energy_above_hull_meV_per_atom": 1, "magnetic_order_without_4f_moments": "none"}, "run_times": {"this_property": ["Our DFT code, r²SCAN+rVV10 single point with Bader charges (8 atoms, 168 k-points): 35 s on 4 vCPUs (Intel Xeon)."]}}